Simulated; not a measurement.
{"material": "amorphous Al₆₀Hf₂₆Ti₁₄ oxide", "family": "amorphous high-κ oxides", "design": {"base": "Al", "second": "Ti", "second_percent": 14, "third": "Hf", "third_percent": 26, "fourth": null, "fourth_percent": 0, "nitrogen": 0}, "nominal_atomic_percent": {"Al": 22.22, "Hf": 9.63, "O": 62.96, "Ti": 5.19}, "method": "One cell of this glass, which learned potentials quenched from the melt and DFT then relaxed. One cell's values scatter about the glass's. Springs kept the hot anions from pairing. So fast a quench leaves more disorder than a real glass has, and the composition may really crystallise or unmix. VASP then calculated the cells in r²SCAN+rVV10 at one k-point, without spin. A cell counts as relaxed if no force is over 0.15 eV/Å. A learned potential proposes how the ions follow a strain or a field, and directions in which it slides are pinned. That can leave one cell's modulus a fifth too high. The moduli are Voigt's averages, an upper bound. Neighbours are counted within 1.32 times the cation's usual distance to its three nearest anions, and their means are over the cations. The mean bond length averages each kind of bond's median. The formation energy is from the elements' crystals and molecules, whose runs had their own cutoff and k-meshes, with no correction. The electrons' responses are plain r²SCAN's. The spectrum is of independent electrons on a finer mesh, with the empty bands raised by HSE06's shift. Tauc's line is fitted where α is 30,000 to 200,000 per cm, and no gap is given where it ends well below the cells' lowest transitions. The index is at 633 nm, from ε∞ in a finite field, with that spectrum's dispersion.", "check_against_measurements": {"summary": "Against measurements on dense films and bulk glasses of oxides and oxynitrides, this method's mean error, and its root-mean-square error in a change, were: density 1% low and 5% (45 cases); Young's modulus 18% low and 21% (29 cases); index 1% high and 3% (34 cases); dielectric constant κ 3% low and 37% (76 cases); Tauc gap 13% low and 23% (31 cases, and 1 with no value). Over amorphous materials of all sorts, they were 1% high and 2% for 50 bond lengths, and 1% high and 13% for 53 coordination numbers. No formation energy or thermal conductivity was compared.", "properties": {"density": {"bar": "met", "least_change_taken_as_resolved": "12%"}, "Young's modulus": {"bar": "missed, with an error in a change of 21% (23% among films), against a bar of 11% and 64% for predicting no change", "least_change_taken_as_resolved": "26%"}, "refractive index": {"bar": "missed, with an error in a change of 4.1% among films, against a bar of 3.5% and 19% for predicting no change", "least_change_taken_as_resolved": "7%"}, "dielectric constant κ": {"bar": "missed, with an error in a change of 37% (45% among films), against a bar of 15% and 90% for predicting no change", "least_change_taken_as_resolved": "57%"}, "Tauc gap": {"bar": "missed, with an error in a change of 23%, against a bar of 9% and 39% for predicting no change", "least_change_taken_as_resolved": "26%"}, "mean bond length": {"bar": "missed, with an error in a change of 2.7% among films, against a bar of 2% and 22% for predicting no change", "least_change_taken_as_resolved": "4%"}, "mean coordination number": {"bar": "missed, with an error in a change of 13% (15% among films), against a bar of 10% and 69% for predicting no change", "least_change_taken_as_resolved": "17%"}}}, "atoms_in_the_cell": {"Al": 22, "Hf": 10, "O": 63, "Ti": 5}, "density_g_per_cm3": 5.429, "youngs_modulus_gpa": 147.736, "mean_coordination": 5.243, "mean_bond_length_angstrom": 1.933, "formation_energy_ev_per_atom": -3.375, "static_dielectric_constant": 13.134, "refractive_index": 1.923, "tauc_gap_ev": 4.395, "bulk_modulus_gpa": 107.262, "shear_modulus_gpa": 58.144, "electronic_dielectric_constant": 3.6, "hse06_gap_between_levels_at_gamma_ev": 4.444, "failures": [], "structure_from_the_learned_potential": {"cubic_cell_side_angstrom": 10.368, "positions_angstrom": {"Al": [[2.19, 10.152, 9.091], [9.777, 1.158, 3.34], [7.325, 9.975, 4.658], [1.372, 2.97, 4.996], [6.311, 4.229, 7.008], [8.638, 8.714, 2.188], [0.453, 6.508, 1.032], [9.075, 4.422, 2.53], [7.469, 6.512, 4.289], [4.885, 1.424, 5.779], [0.589, 4.952, 8.712], [2.772, 1.412, 3.463], [5.353, 7.544, 5.448], [2.23, 2.447, 7.902], [4.737, 4.317, 9.701], [7.346, 10.255, 7.941], [1.177, 7.59, 7.188], [3.847, 8.101, 7.626], [8.955, 5.206, 6.921], [8.702, 8.139, 6.74], [3.195, 5.225, 7.142], [6.794, 6.151, 1.422]], "Hf": [[7.848, 3.823, 9.69], [10.168, 0.587, 6.623], [5.044, 1.515, 8.853], [2.422, 9.076, 4.617], [1.476, 5.884, 4.182], [6.31, 6.931, 8.89], [4.541, 4.483, 4.046], [5.314, 9.282, 0.388], [2.38, 3.756, 0.922], [7.563, 2.862, 4.55]], "O": [[7.961, 3.893, 6.207], [1.229, 1.214, 8.726], [8.54, 6.702, 5.765], [7.793, 7.192, 2.626], [10.33, 8.114, 2.293], [0.013, 0.421, 1.743], [0.474, 4.447, 5.094], [3.487, 2.197, 1.984], [9.136, 1.548, 5.133], [9.014, 0.439, 8.453], [2.661, 6.746, 7.747], [3.402, 2.992, 9.542], [6.647, 7.668, 0.386], [1.969, 7.493, 0.94], [2.795, 4.887, 2.743], [8.882, 2.684, 2.901], [8.159, 9.754, 6.244], [2.378, 9.142, 7.705], [5.282, 5.789, 2.416], [7.805, 8.346, 8.32], [0.817, 9.581, 10.096], [1.009, 5.104, 0.026], [10.202, 8.732, 7.493], [5.837, 5.908, 4.996], [6.631, 8.344, 4.609], [9.737, 7.151, 10.132], [5.516, 3.29, 5.656], [1.933, 4.194, 7.815], [1.217, 7.451, 5.422], [5.643, 2.802, 0.239], [3.774, 1.848, 7.261], [2.722, 7.376, 3.412], [4.42, 8.242, 1.793], [3.644, 5.275, 0.346], [5.779, 0.324, 1.816], [3.747, 0.147, 9.853], [0.161, 5.479, 2.514], [1.044, 1.904, 3.626], [6.199, 5.269, 10.145], [7.417, 5.498, 7.916], [5.868, 0.588, 7.141], [8.576, 9.429, 0.551], [8.185, 4.912, 1.075], [0.034, 6.17, 7.55], [2.352, 10.049, 2.752], [6.433, 3.041, 8.362], [4.566, 8.034, 9.276], [3.197, 5.358, 5.394], [5.92, 3.171, 3.127], [5.569, 7.569, 7.156], [6.402, 1.085, 4.688], [3.668, 0.471, 4.741], [9.453, 4.063, 8.48], [6.404, 0.1, 9.457], [3.124, 2.941, 4.507], [0.757, 9.995, 5.215], [4.771, 4.944, 7.92], [3.854, 8.333, 5.762], [1.137, 2.104, 6.479], [8.533, 10.031, 3.372], [8.608, 2.192, 0.096], [7.96, 4.861, 3.806], [0.854, 2.551, 0.547]], "Ti": [[9.395, 8.76, 9.509], [5.344, 2.017, 1.845], [3.595, 6.705, 1.819], [1.221, 9.216, 1.591], [10.13, 1.255, 0.013]]}}, "structure_relaxed_by_dft": {"cubic_cell_side_angstrom": 10.351, "positions_angstrom": {"Al": [[2.183, 10.136, 9.082], [9.76, 1.142, 3.347], [7.313, 9.955, 4.652], [1.352, 2.97, 4.999], [6.297, 4.226, 6.991], [8.634, 8.69, 2.194], [0.449, 6.49, 1.027], [9.065, 4.399, 2.519], [7.464, 6.493, 4.278], [4.878, 1.418, 5.772], [0.598, 4.942, 8.692], [2.76, 1.425, 3.456], [5.342, 7.524, 5.428], [2.23, 2.446, 7.893], [4.734, 4.296, 9.675], [7.327, 10.228, 7.928], [1.179, 7.584, 7.184], [3.849, 8.105, 7.602], [8.96, 5.186, 6.9], [8.693, 8.118, 6.73], [3.199, 5.228, 7.122], [6.783, 6.129, 1.422]], "Hf": [[7.834, 3.833, 9.66], [10.146, 0.579, 6.626], [5.03, 1.507, 8.841], [2.41, 9.077, 4.607], [1.476, 5.884, 4.178], [6.289, 6.909, 8.873], [4.537, 4.478, 4.026], [5.315, 9.269, 0.399], [2.387, 3.756, 0.929], [7.554, 2.853, 4.544]], "O": [[7.938, 3.888, 6.2], [1.223, 1.216, 8.719], [8.531, 6.681, 5.756], [7.789, 7.168, 2.617], [10.32, 8.082, 2.292], [0.012, 0.406, 1.744], [0.461, 4.457, 5.112], [3.488, 2.202, 1.983], [9.114, 1.549, 5.13], [8.994, 0.432, 8.451], [2.665, 6.746, 7.733], [3.393, 2.98, 9.514], [6.629, 7.645, 0.385], [1.962, 7.475, 0.923], [2.792, 4.899, 2.73], [8.863, 2.665, 2.889], [8.147, 9.736, 6.237], [2.372, 9.143, 7.681], [5.275, 5.785, 2.414], [7.782, 8.329, 8.303], [0.807, 9.557, 10.072], [1.015, 5.089, 0.022], [10.186, 8.725, 7.488], [5.84, 5.883, 4.998], [6.63, 8.319, 4.598], [9.712, 7.13, 10.119], [5.501, 3.278, 5.649], [1.94, 4.193, 7.792], [1.215, 7.446, 5.42], [5.619, 2.789, 0.24], [3.765, 1.838, 7.245], [2.69, 7.387, 3.392], [4.41, 8.239, 1.804], [3.648, 5.264, 0.339], [5.79, 0.315, 1.826], [3.732, 0.148, 9.861], [0.166, 5.453, 2.502], [1.031, 1.904, 3.627], [6.187, 5.248, 10.135], [7.428, 5.48, 7.924], [5.851, 0.573, 7.131], [8.551, 9.409, 0.56], [8.179, 4.9, 1.067], [0.038, 6.17, 7.546], [2.343, 10.05, 2.739], [6.406, 3.042, 8.353], [4.562, 8.043, 9.253], [3.202, 5.379, 5.376], [5.915, 3.176, 3.122], [5.557, 7.542, 7.135], [6.384, 1.078, 4.672], [3.654, 0.487, 4.731], [9.455, 4.042, 8.452], [6.396, 0.105, 9.449], [3.095, 2.963, 4.493], [0.733, 9.986, 5.188], [4.774, 4.948, 7.904], [3.852, 8.332, 5.741], [1.134, 2.095, 6.475], [8.533, 10.004, 3.38], [8.595, 2.196, 0.094], [7.955, 4.845, 3.794], [0.863, 2.54, 0.56]], "Ti": [[9.365, 8.742, 9.498], [5.345, 2.008, 1.851], [3.578, 6.702, 1.8], [1.214, 9.207, 1.584], [10.112, 1.261, 0.007]]}}, "run_times": ["melt and quench on the learned potential PET-MAD-S 1.6 (with VASP's single points, to correct its pressure), 6 runs (97 to 100 atoms): 3,604 to 5,855 s each on 4 vCPUs (AMD EPYC, Intel Xeon).", "r²SCAN+rVV10 relaxation in VASP, 6 runs (97 to 100 atoms): 170 to 508 s each on 16 vCPUs (AMD EPYC, Intel Xeon).", "r²SCAN response to a field in VASP, 4 runs (97 to 100 atoms): 574 to 1,824 s each on 16 vCPUs (AMD EPYC).", "r²SCAN+rVV10 force constants in VASP, 4 runs (97 to 100 atoms): 441 to 916 s each on 16 vCPUs (AMD EPYC).", "r²SCAN+rVV10 elastic constants in VASP, 6 runs (97 to 100 atoms): 634 to 1,099 s each on 16 vCPUs (AMD EPYC).", "HSE06 levels in VASP, 4 runs (97 to 100 atoms): 138 to 245 s each on 16 vCPUs (AMD EPYC, Intel Xeon).", "r²SCAN optical spectrum in VASP, 4 runs (97 to 100 atoms): 327 to 1,031 s each on 16 vCPUs (AMD EPYC)."]}